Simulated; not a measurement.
{"material": "amorphous B₆₃H₃₀N₇ at 1.746 g/cm³", "family": "covalent amorphous films", "design": {"base": "B", "second": "H", "second_percent": 30, "third": "N", "third_percent": 7, "fourth": null, "fourth_percent": 0, "packing": 79}, "nominal_atomic_percent": {"B": 63.0, "H": 30.0, "N": 7.0}, "method": "One cell of this glass, which learned potentials quenched from the melt and DFT then relaxed. One cell's values scatter about the glass's. Springs hindered gas molecules from forming while it was hot, and where there is Si they also hinder any O from bonding to C or H. The density is an input. So fast a quench leaves far more dangling bonds than a real film has, and the composition may really crystallise or unmix. VASP then calculated the cells in r²SCAN+rVV10 at one k-point, without spin. A cell counts as relaxed if no force is over 0.15 eV/Å. A learned potential proposes how the ions follow a strain or a field, and directions in which it slides are pinned. That can leave one cell's modulus a fifth too high. The moduli are Voigt's averages, an upper bound. Neighbours are counted within 0.4 Å of the sum of their covalent radii but not across four-membered rings, and their means are over the atoms other than hydrogen. The mean bond length averages each kind of bond's median, and leaves out bonds to hydrogen. The formation energy is from the elements' crystals and molecules, whose runs had their own cutoff and k-meshes, with no correction. The electrons' responses are plain r²SCAN's. The spectrum is of independent electrons on a finer mesh, with the empty bands raised by HSE06's shift. The index is at 633 nm, from ε∞ in a finite field, with that spectrum's dispersion. A defect's absorption can pull a cell's index below √ε∞.", "check_against_measurements": {"summary": "Against measurements on deposited films, at their measured densities, this method's mean error, and its root-mean-square error in a change, were: Young's modulus 15% high and 31% (9 cases, and 4 with no value); index 31% high and 76% (10 cases, and 7 with no value); dielectric constant κ 4% low and 23% (13 cases, and 1 with no value). Over amorphous materials of all sorts, they were 1% high and 2% for 50 bond lengths, and 1% high and 13% for 53 coordination numbers. The index did no better than predicting no change. No formation energy or thermal conductivity was compared.", "properties": {"Young's modulus": {"bar": "missed, with an error in a change of 31%, against a bar of 22% and 143% for predicting no change", "least_change_taken_as_resolved": "37%"}, "dielectric constant κ": {"bar": "missed, with an error in a change of 23%, against a bar of 15% and 40% for predicting no change", "least_change_taken_as_resolved": "27%"}, "mean bond length": {"bar": "missed, with an error in a change of 2.7% among films, against a bar of 2% and 22% for predicting no change", "least_change_taken_as_resolved": "4%"}, "mean coordination number": {"bar": "missed, with an error in a change of 13% (15% among films), against a bar of 10% and 69% for predicting no change", "least_change_taken_as_resolved": "17%"}}, "failed": {"refractive index": "an error in a change of 76%, against a bar of 3.5% and 18% for predicting no change"}}, "atoms_in_the_cell": {"B": 79, "H": 38, "N": 9}, "density_g_per_cm3": 1.746, "youngs_modulus_gpa": 118.826, "mean_coordination": 5.67, "mean_bond_length_angstrom": 1.756, "formation_energy_ev_per_atom": -0.083, "pressure_gpa": 1.643, "static_dielectric_constant": 6.668, "refractive_index": 2.407, "bulk_modulus_gpa": 78.927, "shear_modulus_gpa": 47.566, "electronic_dielectric_constant": 5.357, "hse06_gap_between_levels_at_gamma_ev": 1.681, "failures": [], "structure_from_the_learned_potential": {"cubic_cell_side_angstrom": 9.894, "positions_angstrom": {"B": [[3.15, 3.819, 6.025], [4.438, 9.774, 6.169], [8.912, 9.246, 4.395], [5.352, 3.58, 6.37], [6.801, 0.135, 0.091], [1.669, 4.478, 2.851], [4.898, 2.212, 0.013], [0.15, 6.484, 3.866], [5.053, 4.906, 3.845], [0.599, 7.666, 1.853], [5.108, 8.139, 4.254], [2.816, 5.807, 2.836], [0.836, 1.588, 3.369], [2.39, 4.254, 8.628], [1.042, 8.353, 6.302], [4.33, 0.811, 8.846], [2.172, 2.729, 2.698], [9.723, 1.087, 6.588], [0.679, 3.952, 8.198], [8.825, 5.401, 3.166], [2.27, 2.874, 0.897], [2.443, 2.271, 6.653], [9.89, 0.735, 4.832], [1.98, 5.087, 5.865], [3.586, 0.08, 2.625], [6.694, 1.918, 7.751], [6.351, 2.887, 9.209], [6.701, 4.892, 4.355], [1.735, 5.247, 1.135], [7.163, 0.199, 8.229], [9.867, 4.403, 1.988], [9.346, 8.089, 7.035], [6.137, 0.706, 4.524], [1.475, 5.357, 7.527], [2.215, 6.922, 1.622], [3.707, 9.833, 4.378], [3.145, 5.078, 7.3], [2.866, 0.972, 5.552], [6.887, 4.565, 6.113], [8.553, 5.513, 1.501], [1.877, 2.615, 8.357], [7.606, 1.564, 9.234], [1.541, 3.354, 5.624], [8.52, 9.658, 7.221], [2.884, 1.383, 3.596], [3.537, 3.298, 7.602], [4.988, 2.343, 8.169], [8.129, 8.592, 5.839], [1.704, 5.728, 4.213], [9.861, 5.274, 0.384], [2.893, 2.828, 4.53], [9.573, 7.833, 5.3], [1.03, 6.688, 0.417], [8.914, 6.925, 2.472], [2.419, 8.808, 3.634], [6.811, 1.3, 6.033], [5.148, 0.6, 0.466], [1.686, 0.4, 4.362], [1.206, 0.182, 6.002], [0.685, 2.583, 7.005], [8.267, 0.441, 5.63], [5.114, 6.656, 2.249], [5.431, 0.688, 7.441], [1.061, 3.186, 3.979], [0.748, 8.978, 4.694], [5.94, 3.441, 3.663], [7.355, 3.358, 4.778], [5.362, 5.149, 5.515], [0.463, 4.348, 6.528], [6.908, 2.921, 6.367], [4.511, 3.62, 4.843], [0.28, 4.69, 3.739], [9.267, 6.901, 0.773], [6.473, 1.763, 0.623], [5.592, 9.427, 8.821], [1.821, 7.236, 3.292], [5.859, 2.419, 5.081], [5.827, 8.913, 1.984], [0.403, 9.519, 7.489]], "H": [[7.771, 8.467, 1.273], [6.706, 0.744, 3.493], [2.41, 9.35, 2.366], [9.467, 6.592, 5.078], [1.072, 6.384, 7.875], [3.112, 7.552, 1.144], [5.921, 2.966, 2.602], [4.951, 6.104, 6.027], [4.517, 7.375, 4.914], [8.761, 1.799, 9.35], [7.587, 5.635, 3.829], [9.321, 4.727, 6.13], [7.452, 5.312, 6.838], [2.033, 7.731, 6.431], [4.214, 2.834, 0.746], [0.523, 8.848, 1.765], [9.098, 7.196, 7.765], [7.499, 5.081, 1.168], [3.95, 5.898, 7.535], [8.351, 2.934, 4.321], [3.222, 0.445, 8.664], [8.675, 7.592, 0.021], [8.507, 9.278, 3.303], [7.071, 8.053, 5.802], [8.031, 7.595, 2.82], [3.89, 8.814, 6.601], [6.621, 4.041, 9.244], [0.938, 9.618, 8.545], [0.331, 1.135, 2.389], [5.938, 7.322, 8.712], [5.432, 6.525, 1.104], [6.907, 2.027, 1.674], [3.568, 4.544, 0.515], [4.308, 7.723, 8.612], [1.497, 1.121, 0.021], [1.438, 7.191, 9.334], [8.817, 3.723, 9.345], [9.637, 3.251, 1.802]], "N": [[9.616, 4.33, 9.213], [2.596, 4.315, 0.294], [4.265, 5.671, 2.912], [4.697, 9.797, 1.719], [6.985, 9.083, 1.202], [5.561, 7.83, 2.95], [1.834, 2.056, 9.747], [5.241, 8.041, 8.798], [5.169, 9.512, 4.822]]}}, "structure_relaxed_by_dft": {"cubic_cell_side_angstrom": 9.894, "positions_angstrom": {"B": [[3.15, 3.843, 6.048], [4.541, 9.77, 6.173], [8.924, 9.211, 4.376], [5.412, 3.608, 6.436], [6.844, 0.174, 0.13], [1.612, 4.462, 2.827], [4.909, 2.225, 0.008], [0.136, 6.455, 3.823], [5.01, 4.901, 3.871], [0.54, 7.634, 1.875], [5.135, 8.124, 4.217], [2.784, 5.762, 2.814], [0.89, 1.549, 3.381], [2.376, 4.262, 8.642], [1.039, 8.339, 6.326], [4.363, 0.848, 8.833], [2.194, 2.676, 2.693], [9.71, 1.104, 6.56], [0.649, 3.944, 8.196], [8.81, 5.337, 3.16], [2.334, 2.875, 0.884], [2.463, 2.282, 6.666], [9.893, 0.736, 4.786], [1.953, 5.095, 5.871], [3.613, 0.022, 2.624], [6.714, 1.948, 7.759], [6.361, 2.916, 9.21], [6.685, 4.885, 4.317], [1.721, 5.244, 1.155], [7.191, 0.208, 8.248], [9.842, 4.367, 1.985], [9.335, 8.089, 7.037], [6.255, 0.702, 4.531], [1.446, 5.366, 7.529], [2.179, 6.933, 1.636], [3.76, 9.891, 4.386], [3.119, 5.09, 7.304], [2.873, 0.97, 5.552], [6.954, 4.566, 6.092], [8.525, 5.464, 1.49], [1.865, 2.615, 8.368], [7.632, 1.594, 9.236], [1.523, 3.363, 5.636], [8.5, 9.665, 7.216], [2.915, 1.424, 3.675], [3.539, 3.319, 7.622], [5.014, 2.383, 8.159], [8.12, 8.585, 5.828], [1.695, 5.738, 4.235], [9.846, 5.241, 0.391], [2.879, 2.836, 4.647], [9.573, 7.823, 5.308], [0.995, 6.682, 0.417], [8.862, 6.884, 2.481], [2.395, 8.81, 3.64], [6.704, 1.29, 6.095], [5.164, 0.59, 0.454], [1.693, 0.383, 4.403], [1.204, 0.18, 6.007], [0.659, 2.585, 7.004], [8.237, 0.425, 5.591], [5.072, 6.64, 2.216], [5.481, 0.706, 7.45], [1.095, 3.166, 3.978], [0.784, 8.922, 4.673], [5.887, 3.401, 3.692], [7.36, 3.353, 4.744], [5.39, 5.154, 5.558], [0.453, 4.358, 6.532], [6.961, 2.923, 6.329], [4.52, 3.655, 4.918], [0.263, 4.631, 3.742], [9.223, 6.884, 0.784], [6.498, 1.803, 0.634], [5.633, 9.453, 8.838], [1.811, 7.214, 3.317], [5.877, 2.424, 5.102], [5.862, 8.892, 1.975], [0.379, 9.538, 7.48]], "H": [[7.819, 8.503, 1.316], [6.81, 0.793, 3.492], [2.41, 9.367, 2.377], [9.453, 6.596, 5.041], [1.021, 6.383, 7.872], [3.063, 7.601, 1.189], [5.764, 2.955, 2.618], [5.018, 6.138, 6.058], [4.505, 7.393, 4.881], [8.789, 1.845, 9.347], [7.499, 5.672, 3.766], [9.325, 4.722, 6.079], [7.541, 5.328, 6.785], [2.024, 7.712, 6.504], [4.218, 2.831, 0.762], [0.46, 8.824, 1.839], [9.08, 7.2, 7.773], [7.462, 5.038, 1.165], [3.926, 5.922, 7.513], [8.31, 2.889, 4.218], [3.26, 0.461, 8.643], [8.61, 7.571, 0.039], [8.494, 9.205, 3.289], [7.069, 8.024, 5.785], [7.978, 7.539, 2.866], [4.006, 8.798, 6.612], [6.633, 4.074, 9.22], [0.913, 9.644, 8.536], [0.476, 1.094, 2.356], [5.837, 7.398, 8.345], [5.328, 6.536, 1.053], [6.939, 2.092, 1.688], [3.576, 4.593, 0.497], [4.271, 7.831, 8.674], [1.511, 1.109, 0.043], [1.424, 7.207, 9.351], [8.799, 3.696, 9.371], [9.632, 3.215, 1.784]], "N": [[9.584, 4.312, 9.216], [2.607, 4.329, 0.298], [4.247, 5.646, 2.899], [4.698, 9.774, 1.71], [7.043, 9.133, 1.253], [5.59, 7.794, 2.923], [1.853, 2.043, 9.756], [5.244, 8.048, 8.843], [5.213, 9.525, 4.769]]}}, "run_times": ["melt and quenches on learned NEPs in LAMMPS, and an anneal on PET-MAD-S 1.6, 6 runs (126 to 130 atoms): 8,192 to 8,507 s each on 4 vCPUs (AMD EPYC).", "r²SCAN+rVV10 relaxation in VASP, 6 runs (126 to 130 atoms): 447 to 1,409 s each on 16 vCPUs (AMD EPYC, Intel Xeon).", "r²SCAN response to a field in VASP, 4 runs (126 to 130 atoms): 470 to 2,023 s each on 16 vCPUs (AMD EPYC, Intel Xeon).", "r²SCAN response to a field in VASP (again, by damped steps, as the Born charges had missed their sum rule) (126 atoms): 1,553 s on 16 vCPUs (Intel Xeon).", "r²SCAN+rVV10 force constants in VASP, 4 runs (126 to 130 atoms): 646 to 1,142 s each on 16 vCPUs (AMD EPYC).", "r²SCAN+rVV10 elastic constants in VASP, 5 runs (126 to 130 atoms): 788 to 1,677 s each on 16 vCPUs (AMD EPYC, Intel Xeon).", "HSE06 levels in VASP, 4 runs (126 to 130 atoms): 81 to 158 s each on 16 vCPUs (AMD EPYC).", "r²SCAN optical spectrum in VASP, 4 runs (126 to 130 atoms): 229 to 613 s each on 16 vCPUs (AMD EPYC, Intel Xeon).", "r²SCAN+rVV10 elastic constants in VASP, with no result: 1,507 s on 16 vCPUs (AMD EPYC)."]}